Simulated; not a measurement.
{"formula": "CaRhF5", "space_group": "C2/c", "property": "Bader charges", "method": {"name": "r²SCAN, with Bader's analysis of the density", "program": "our DFT code", "known_error": "In our tests on over 100 crystals, our DFT code's and VASP's mean charges of an element differed by 0.01 e in the median, and by about 0.3 e at most, in perchlorates, where our DFT code's match a calculation with all the electrons."}, "notes": ["Sites are numbered by element in the order of the structure's list, and are given only where an element's atoms differ by 0.05 e or more.", "A Bader charge is not an oxidation state: in a salt it's usually smaller, and in an alloy it also counts how the atoms share the space.", "Our own script averages the atoms' charges, and gives any maximum of the density on a bond between two like atoms of a non-metal or metalloid to those atoms.", "The remaining notes are on the crystal's structure and ground state.", "In our tests on compounds of Rh, Ir, Pd, Pt or Au with oxygen or a halogen, the gap in r²SCAN was typically 30 to 50% narrower than HSE06's, which may itself be too wide."], "values": {"mean_charges_e": {"Ca": 1.71, "Rh": 1.72, "F": -0.69}, "charges_of_unlike_sites_e": {"F1": -0.63, "F2": -0.71, "F3": -0.69}, "mean_basin_volumes_Å3": {"Ca": 11.6, "Rh": 12.3, "F": 15.6}}, "structure": {"cell": {"a": 9.096, "b": 6.588, "c": 7.59, "beta": 114.59}, "sites": [["Ca", "4e", 0, 0.459, 0.25], ["Rh", "4a", 0, 0, 0], ["F", "4e", 0, 0.0925, 0.25], ["F", "8f", 0.0124, 0.2981, 0.9713], ["F", "8f", 0.2356, 0.0254, 0.6226]], "relaxed_in": "r²SCAN", "starting_structure": "a calculated one from the Alexandria database"}, "ground_state": {"method": "r²SCAN", "program": "our DFT code", "energy_above_hull_meV_per_atom": 33, "magnetic_order": "none"}, "run_times": {"this_property": ["Our DFT code, r²SCAN single point with Bader charges (14 atoms, 192 k-points): 20 s on 4 vCPUs (AMD EPYC)."]}}